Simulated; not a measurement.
{"formula": "Ca2Rh4GeSb3", "space_group": "P-4m2", "property": "Mössbauer parameters", "of": {"nucleus": "121Sb"}, "method": {"name": "r²SCAN", "program": "dft", "known_error": "In our tests its isomer shifts missed 16 measured ones by 0.5 mm/s on average, and its quadrupole couplings missed 83 measured ones of various elements, three of them Sb's, by 10% in the median."}, "notes": ["The parameters are for atoms at rest. Velocities are for the γ ray of 37.13 keV. The coupling is eQVzz, for the ground level's tabulated quadrupole moment Q of −543 mb (Stone, IAEA, INDC(NDS)-0833, 2021). A site's number counts its element's sites in the structure's order.", "The isomer shift is against InSb, from the density at the nucleus by a straight line that is fitted to the measured shifts of 16 sites. In our tests that line put InSb itself at +0.47 mm/s, and not at zero. How well it ranks similar crystals hasn't been tested.", "Spin–orbit coupling is left out, which can move the gradients at and beside Sb. In our tests it moved some heavy elements' by next to nothing, and Bi's in Bi₂Se₃ by over half."], "values": {"sites": {"Sb1": {"isomer_shift_mm_per_s": 1.98, "quadrupole_coupling_mm_per_s": 6.23, "Vzz_1e21_V_per_m2": -14.2, "asymmetry": 0, "Vzz_axis": "along c"}, "Sb2": {"isomer_shift_mm_per_s": 1.92, "quadrupole_coupling_mm_per_s": 3.38, "Vzz_1e21_V_per_m2": -7.72, "asymmetry": 0.11, "Vzz_axis": "along c (towards a neighbouring Rh)"}}, "mean_isomer_shift_mm_per_s": 1.94}, "structure": {"cell": {"a": 4.345, "c": 10.765}, "sites": [["Ca", "2g", 0, 0.5, 0.2581], ["Rh", "1a", 0, 0, 0], ["Rh", "1b", 0.5, 0.5, 0], ["Rh", "2g", 0, 0.5, 0.624], ["Ge", "1c", 0.5, 0.5, 0.5], ["Sb", "1d", 0, 0, 0.5], ["Sb", "2g", 0, 0.5, 0.8637]], "relaxed_in": "r²SCAN", "starting_structure": "a calculated one from the Alexandria database"}, "ground_state": {"method": "r²SCAN", "program": "dft", "energy_above_hull_meV_per_atom": 57, "magnetic_order": "none"}, "notes_on_the_results": {"notes": ["By Löwdin's projections, Sb1's valence shell holds 1.48 s and 3.35 p electrons, of which the p orbital along the axis of Vzz holds 1.27 electrons, and the two across it 1.04 each on average; Sb2's valence shell holds 1.52 s and 3.49 p electrons, of which the p orbital along the axis of Vzz holds 1.17 electrons, and the two across it 1.16 each on average. These counts move charge from anions to cations, so they compare only between sites with like neighbours, and to about 0.03 electron. In our tests such counts followed large changes of a gradient, but not always those of about 10%. In a few test crystals an s electron was worth about −19 mm/s of shift, and a p electron +1."]}, "run_times": {"this_property": ["r²SCAN single point with electric field gradients, 2 runs (10 atoms): 17 s (968 k-points) and 28 s (1,960 k-points) on 16 vCPUs (AMD EPYC).", "r²SCAN single point (10 atoms, 432 k-points): 46 s on 4 vCPUs (AMD EPYC).", "Together these used 15 vCPU-minutes."]}}